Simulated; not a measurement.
{"formula": "LaAu11Ga", "space_group": "C2/m", "property": "optical response and colour of a metal", "method": {"name": "r²SCAN", "program": "dft", "known_error": "In our tests on 21 metals, its reflectance near 633 nm missed the measured one by 4 percentage points in the median, but by 19 to 28 in copper, TiN and AuAl₂, and in an earlier test by 38 in VN."}, "notes": ["The spectrum is that of independent particles, without local fields or spin–orbit coupling. The free electrons' damping isn't calculated, but taken as 0.1 eV. The transitions between bands are smeared by 0.1 eV, and their lifetimes, which would smooth peaks and dips, are left out.", "A reflectance is a flat surface's at normal incidence, and the colour is that of its mirror reflection in daylight. They and ε are means over polarisations. The film is free-standing and has that mean ε, and the sunlight is AM1.5G. The sphere is far smaller than the wavelength, and a value for a range is a mean over photon energy.", "r²SCAN puts the filled d bands of Au too high, so any transitions from them begin too low, in a true metal by some tenths of an eV. r²SCAN misplaces the f levels of La, so the transitions from or to them are unreliable.", "The lowest plasmon is taken as the first energy at which ε₁ rises through zero with an ε₂ under 2, or under 5 if that zero is sharp."], "values": {"unscreened_plasma_energy_of_free_electrons_eV": 4.44, "least_unscreened_plasma_energy_over_polarisations_eV": 3.79, "polarisation_of_plasmon_and_onset": "in the direction in which the crystal conducts best", "lowest_plasmon_eV": null, "interband_onset_eV": null, "reflectance_percent": {"450 nm": 49, "550 nm": 61, "633 nm": 65, "650 nm": 66}, "permittivity_at_633_nm": {"ε1": -9.9, "ε2": 15}, "interband_ε2": {"0.5 eV": 108, "0.75 eV": 70, "1 eV": 47, "1.25 eV": 34, "1.5 eV": 22, "2 eV": 14, "3 eV": 10, "5 eV": 5.5}, "plasmonic_quality_−ε1/ε2_at_633_nm": 0.66, "colour_CIELAB": {"L*": 82, "a*": 0, "b*": 10, "C*": 10}, "sunlight_absorbed_by_an_opaque_piece_percent": 33, "daylight_through_a_10_nm_film_percent": 32, "width_of_hyperbolic_range_eV": 0.0, "absorption_of_a_small_sphere_in_water_um2_per_um3": {"400 to 700 nm": 22, "700 to 1350 nm": 3.8}, "mean_interband_ε2_from_800_to_2500_nm": 52}, "structure": {"cell": {"a": 5.498, "b": 13.278, "c": 7.112, "beta": 106.89}, "sites": [["La", "2a", 0, 0, 0], ["Au", "2c", 0, 0, 0.5], ["Au", "4e", 0.25, 0.25, 0], ["Au", "8j", 0.0708, 0.3947, 0.2197], ["Au", "8j", 0.1359, 0.1776, 0.348], ["Ga", "2d", 0, 0.5, 0.5]], "relaxed_in": "r²SCAN", "starting_structure": "a calculated one from the Alexandria database"}, "ground_state": {"method": "r²SCAN", "program": "dft", "energy_above_hull_meV_per_atom": 20, "magnetic_order": "none"}, "notes_on_the_results": {"notes": ["The free electrons' plasma energy is 4.44 eV (5.0 at 18° from c, 4.5 along b and 3.8 at 35° from a). The plasmon is given for light polarised in the direction in which the crystal conducts best. That polarisation's ε₁ first rises through zero at 6.21 eV, but with an ε₂ of 4.1 that is too damped to count as a plasmon. With such a loss a zero counts only if its width is under a fifth of its energy, and this one's width is 5.89 eV. That polarisation has no plasmon up to 23 eV.", "For light polarised in the direction in which the crystal conducts best, the ε₂ of the transitions between bands is already over 1 at 0.3 eV, the lowest energy that is looked at, so no onset is given.", "The absorption of a small sphere of it in water has no strong, clear peak between 0.5 and 5 eV, but rises to 86 μm² per μm³ by 5 eV. The sphere's plasmon needs ε₁ near −3.5 and a small ε₂.", "From 6.20 eV to 6.50 eV, ε₁ is negative for one polarisation and positive for another, and that is the widest of several such stretches. But to count as hyperbolic it has to be larger in size than ε₂ in both, and no such range is 0.05 eV wide. Within that stretch it comes nearest at 6.37 eV, where ε is −0.16 + 3.7i at 44° from c and 0.16 + 4.1i at 27° from a."]}, "run_times": {"this_property": ["r²SCAN single point with independent-particle optics (13 atoms, 240 k-points, 202 bands, k·p interpolation between the k-points): 88 s on 16 vCPUs (AMD EPYC)."]}}